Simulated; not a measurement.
{"formula": "Ca2AuZn", "space_group": "P2_1/m", "property": "relaxed structure and formation energy", "method": {"name": "r²SCAN", "program": "our DFT code", "known_error": "On alloys and other crystals with few anions or none in our tests, it missed measured formation enthalpies by 0.05 eV per atom and volumes by 1.5% on average. Its competing phases and elements may have used any of our builds. Put on one zero, their energies agreed within 0.13 meV per atom in nine of ten, but about one magnetic run in fifty ended in another state."}, "notes": ["A learned potential took the relaxation's first steps, and DFT finished it. No distortion of lower symmetry was looked for, except any that an order of spins or orbitals brings, so the crystal may be unstable against one.", "The values with spin–orbit coupling rest on a further run, with no atom moved. All the others leave it out. In our tests on six compounds, our DFT code and VASP differed by 0.01 eV per atom on average in the coupling's effect on the formation energy.", "The hull is built from a list of measured and predicted phases of these elements, in the same method. Most of those were relaxed by a learned potential and then loosely by DFT, which in a few left the potential's cell as it was.", "In our tests the cohesive energies of 22 transition metals missed by 0.4 eV per atom on average, and a compound carries its elements' errors in proportion.", "The states at the Fermi level are averaged over about 0.1 eV.", "A label such as Ca1 counts that element's sites, in the structure's order.", "The formation energy is relative to fcc Ca, fcc Au and hcp Zn."], "structure": {"cell": {"a": 5.927, "b": 4.43, "c": 8.372, "beta": 110.89}, "sites": [["Ca", "2e", 0.2067, 0.25, 0.4308], ["Ca", "2e", 0.2178, 0.25, 0.9251], ["Au", "2e", 0.6288, 0.25, 0.2839], ["Zn", "2e", 0.6376, 0.25, 0.7818]], "relaxed_in": "r²SCAN", "before_relaxation": {"source": "a calculated one from the Alexandria database", "space_group": "P2_1/m", "cell": {"a": 5.936, "b": 4.534, "c": 8.297, "beta": 110.51}, "sites": [["Ca", "2e", 0.2078, 0.25, 0.4309], ["Ca", "2e", 0.2184, 0.25, 0.9254], ["Au", "2e", 0.6329, 0.25, 0.2851], ["Zn", "2e", 0.6434, 0.25, 0.7838]]}}, "values": {"formation_energy_eV_per_atom": -0.565, "energy_above_hull_meV_per_atom": 21, "cohesive_energy_eV_per_atom": 2.83, "band_gap_eV": 0.0, "states_at_fermi_level_per_eV_per_atom": 0.67, "unenhanced_sommerfeld_coefficient_mJ_per_K2_per_mol_of_atoms": 1.57, "density_g_per_cm3": 5.54, "volume_Å3_per_atom": 25.67, "magnetic_order": "none", "formation_energy_with_spin_orbit_eV_per_atom": -0.578, "band_gap_with_spin_orbit_eV": 0.0, "states_at_fermi_level_with_spin_orbit_per_eV_per_atom": 0.61, "dimensions_of_bonding": 3, "is_polar": false, "nearest_neighbours_Å": {"Au–Zn": 2.66, "Ca–Au": 3.12, "Ca–Zn": 3.12}, "neighbours": {"Ca1": "3 Zn (1 at 3.13 and 2 at 3.18 Å), 4 Au (2 at 3.15, 1 at 3.16 and 1 at 3.20 Å) and 6 Ca (2 at 3.78, 2 at 3.84 and 2 at 3.93 Å)", "Ca2": "3 Au (1 at 3.12 and 2 at 3.15 Å), 4 Zn (1 at 3.12, 2 at 3.19 and 1 at 3.21 Å) and 6 Ca (2 at 3.83, 2 at 3.84 and 2 at 3.93 Å)", "Au": "2 Zn at 2.66 Å (113° apart) and 7 Ca at 3.12 to 3.20 Å", "Zn": "2 Au at 2.66 Å (113° apart) and 7 Ca at 3.12 to 3.21 Å"}, "lowest_mixture_of_other_formulas": [{"formula": "Ca3Au2", "space_group": "R-3", "share_of_atoms": 0.625, "formation_energy_eV_per_atom": -0.747, "structure_is_by_analogy": true}, {"formula": "CaZn2", "space_group": "Imma", "share_of_atoms": 0.375, "formation_energy_eV_per_atom": -0.318, "structure_is_from": "the Materials Project"}], "energy_above_that_mixture_meV_per_atom": 21}, "notes_on_the_results": {"notes": ["Another structure of this formula, one from Alexandria in space group Amm2, is level with the crystal, and has nearly the same volume.", "No lower state came from starting with parallel or opposed spins."]}, "run_times": {"relaxation_and_ground_state": ["The learned potential PET-MAD, first guess at the structure, which DFT may not use (8 atoms): 16 s on 4 vCPUs (AMD EPYC).", "Our DFT code, r²SCAN single point, 9 runs (8 atoms): from 9 s (200 k-points, light settings) to 33 s (160 k-points, spin-polarised, light settings) on 4 vCPUs (AMD EPYC), summing to 3.2 min.", "Our DFT code, r²SCAN single point, 3 runs: from 11 s (8 atoms, 490 k-points) to 24 s (16 atoms, 100 k-points, spin-polarised, light settings) on 16 vCPUs (AMD EPYC), summing to 57 s.", "Our DFT code, r²SCAN relaxation, 2 runs (8 atoms, 5 steps): 12 s (200 k-points) and 24 s (490 k-points) on 16 vCPUs (AMD EPYC).", "Our DFT code, r²SCAN single point with band energies (8 atoms, 240 k-points, bands at 311 k-points): 18 s on 16 vCPUs (AMD EPYC).", "Our DFT code, r²SCAN single point with density of states (8 atoms, 96 k-points, 768-point k-mesh for the density of states): 10 s on 16 vCPUs (AMD EPYC).", "Our DFT code, r²SCAN+SOC single point with density of states (8 atoms, 96 k-points, 768-point k-mesh for the density of states): 37 s on 16 vCPUs (AMD EPYC).", "Together these used 56 vCPU-minutes."]}}